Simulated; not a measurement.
{"fragment": "SiClI", "formula": "SiClI", "face": "C54-TiSi₂(131)", "about": "Part of a network of reactions for the thermal atomic layer deposition of TiSi2 on itself. The slab was cut from the crystal at rev-vdW-DF2's lattice (a = 4.805, b = 8.267, c = 8.541 Å), and is 7.5 Å thick, with its lowest 50% of atoms held and Si and Ti outermost. In rev-vdW-DF2 its surface energy is 10% above that of the lowest face that was tried, (111), at chemical potentials midway between those of the film's equilibria with its two neighbouring solids. In rev-vdW-DF2's tests of this slab with Cl, CO and an adatom, a finer k-mesh than the energies' moved an energy of adsorption by up to 0.01 eV (0.8%), a wider cell (where the site was the same) by 0.008 eV (0.5%), and more held layers by 0.01 eV (0.7%), where the percentages are of those energies' mean size. By rev-vdW-DF2's static energies this ending would take up more Si even at the film's Si-poor limit, so a lone fragment here binds to a face that would probably be partly covered. The film is taken to be this form of the crystal, though it may grow in another, or be amorphous.", "method": "Plane-wave PAW DFT. rev-vdW-DF2 made the structures and vibrations, from starts that learned potentials proposed, and r²SCAN+rVV10, optB88-vdW and RPBE are single points on those structures. optB88-vdW is close kin to rev-vdW-DF2, so their agreement shows little, and RPBE has no dispersion, so it binds large fragments too weakly. A star marks what is adsorbed. Each fragment is alone in its cell on a clean face, where a film that grows is crowded and rough. Energies are electronic, with no zero-point energy unless they say so. The slab is Ti24Si48, with its lowest 36 atoms held, in a cell of 1.11 nm² by 22.5 Å, with a dipole correction. Its k-mesh is 2×2 shifted for structures and 3×3 shifted for energies, which are extrapolated from a Gaussian smearing of 0.2 eV. Each energy had a search for lower electronic states. rev-vdW-DF2's also tested for a magnet, and the other methods have spin only where it found one. Free molecules and solids were relaxed in rev-vdW-DF2 too, in cells and meshes of their own, and each method has one cutoff for them and the slab. Atoms count as bonded within 1.22 times the sum of their covalent radii plus 0.1 Å, and hollows of different stacking aren't told apart. Wavenumbers are with the slab held still, so by the reduced mass the stretch of a bond to one of its atoms is too low, by up to about half where that atom is much the lighter.", "search": "The learned potential PET-MAD relaxed 112 starts, which were made by docking it at random sites. It then tried 64 changes to the lowest. Another learned potential relaxed 144 more starts. DFT relaxed 3 of the proposed structures.", "known_errors": ["Against 9 binding energies of H, O and small molecules on Ru, Rh and Ir, derived from measurements, the mean absolute error was 0.33 eV (29% of the mean size) in rev-vdW-DF2, 0.49 (43%) in r²SCAN+rVV10, 0.33 (29%) in optB88-vdW and 0.29 (25%) in RPBE. In rev-vdW-DF2, all of them were too strong. RPBE's error is mostly that of NH₃ and two alkanes, which it binds too weakly or not at all. In rev-vdW-DF2, 7 differences between them of over 0.2 eV (0.61 on average) were 25% off, and 100% had the right sign. So rev-vdW-DF2 missed our pass mark (0.2 eV and 25%, with differences under 50% off and 85% right in sign). Trends between faces are barely tested. No measured case had a halogen, a precursor or a large ligand, or was on Mo or a compound.", "A random 75 early fragments were searched again, about three times as hard and from another seed. In rev-vdW-DF2 that found a state over 0.1 eV lower (3% of a mean formation energy) in 6 of them, by at most 0.8 eV. The larger ones among them had had about 50 to 65 starts on PET-MAD, where later ones have 112."], "first_starts_that_became_something_else_on_PET-MAD": {"Cl* + I* + Si*": 39, "SiCl* + I*": 27, "SiI* + Cl*": 10}, "formation_energy_eV": {"reaction": "HCl(g) + SiH4(g) + HI(g) → SiClI* + 3 H2(g)", "rev-vdW-DF2": -3.87, "r²SCAN+rVV10": -4.01, "optB88-vdW": -3.84, "RPBE": -2.8, "range": "1.21 eV, 33% of their mean size (0.17 eV without RPBE)", "signs": "agree"}, "in_rev-vdW-DF2": {"bonded": "Cl to 1 Ti; Si to 3 Si and 2 Ti; I to 1 Ti", "bonds_to_the_slab_Å": {"Cl1–Ti(s)": [2.47], "Si2–Si(s)": [2.33, 2.38, 2.53], "Si2–Ti(s)": [2.75, 2.81], "I3–Ti(s)": [2.83]}, "own_bonds_Å": {"Cl1–Si2": 2.33, "Si2–I3": 2.78}, "bader_charge_e": -0.76, "bader_charges_e": {"Cl1": -0.67, "Si2": 0.31, "I3": -0.4}, "work_function_eV": {"clean": 4.38, "with_it": 4.69}, "d_band_centre_of_the_bonded_atoms_when_clean_eV": 0.95, "largest_move_of_a_slab_atom_Å": 0.21, "wavenumbers_cm-1": "21 34 87 104 123 194 255 291 328", "poses_and_their_eV_above_it_on_the_structures_mesh": [["Cl to 1 Ti; Si to 3 Si and 2 Ti; I to 1 Ti", 0.0], ["Cl to 1 Ti; Si to 3 Si and 2 Ti; I to 1 Ti", 0.05]], "structure_Å": "Cl1 0.00 0.00 2.39; Si2 -1.84 -0.45 1.03; I3 -2.88 -2.30 2.82; Ti(s) 0.66 0.36 0.04; Si(s) -0.75 -1.66 -0.71; Si(s) -3.76 -0.41 -0.62; Si(s) -1.97 1.63 -0.04; Ti(s) -2.96 -2.75 0.03"}, "run_times": ["a search for a fragment's poses with the learned potential PET-MAD (75 atoms): 514 s on 16 vCPUs (Intel Xeon).", "relaxations with a learned potential, and not DFT (75 atoms): 19 s on one shared H100.", "rev-vdW-DF2 relaxation of a slab, 4 runs (72 to 75 atoms): 26 to 137 s each on 16 vCPUs (AMD EPYC, Intel Xeon).", "rev-vdW-DF2 single point on a slab, with a search for lower electronic states, 3 runs (72 to 75 atoms): 17 to 325 s each on 16 vCPUs (AMD EPYC, Intel Xeon).", "r²SCAN+rVV10 single point on a slab, with a search for lower electronic states, 2 runs (72 to 75 atoms): 97 to 113 s each on 16 vCPUs (AMD EPYC, Intel Xeon).", "optB88-vdW single point on a slab, with a search for lower electronic states, 2 runs (72 to 75 atoms): 28 to 41 s each on 16 vCPUs (AMD EPYC).", "RPBE single point on a slab, with a search for lower electronic states, 2 runs (72 to 75 atoms): 38 to 51 s each on 16 vCPUs (Intel Xeon).", "rev-vdW-DF2 force constants of an adsorbate by finite differences in the DFT code (75 atoms): 180 s on 16 vCPUs (AMD EPYC)."]}